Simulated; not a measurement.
{"formula": "CuSbS2", "space_group": "Pnma", "property": "relaxed structure and ground state", "method": {"name": "PBEsol", "program": "dft", "in_general": "The crystal is relaxed with density functional theory in a plane-wave PAW code, using PBEsol, a GGA functional, with spin. DFT starts from a learned potential's guess (PET-MAD or PET-OMat) where that lies near the starting structure, and from the starting structure too where the guess goes far. A few collinear magnetic orders are tried wherever a moment survives, and the relaxation keeps the starting symmetry unless such an order lowers it. All this is at 0 K, for perfectly ordered crystals, without zero-point energy, spin–orbit coupling, a Hubbard U or long-range dispersion forces."}, "values": {"volume_Å3_per_atom": 20.0, "density_g_per_cm3": 5.18, "formation_energy_eV_per_atom": -0.29, "band_gap_eV": 0.62, "least_direct_gap_eV": 0.92, "magnetic_order": "none"}, "structure": {"cell": {"a": 6.011, "b": 3.763, "c": 14.143}, "sites": [["Cu", "4c", 0.2471, 0.25, 0.1717], ["Sb", "4c", 0.2777, 0.25, 0.9408], ["S", "4c", 0.1221, 0.25, 0.3223], ["S", "4c", 0.375, 0.25, 0.5962]], "relaxed_in": "PBEsol", "starting_structure": "a measured one from the Crystallography Open Database", "before_relaxation": {"space_group": "Pnma", "cell": {"a": 6.016, "b": 3.797, "c": 14.499}, "sites": [["Cu", "4c", 0.2463, 0.25, 0.1721], ["Sb", "4c", 0.2755, 0.25, 0.9364], ["S", "4c", 0.131, 0.25, 0.3213], ["S", "4c", 0.376, 0.25, 0.596]]}}, "measured": ["Measured at an unlisted temperature: a = 6.016 Å, b = 3.797 Å and c = 14.499 Å (Razmara et al., Mineralogical Magazine, 1997; COD 9009503). The relaxed volume is 3.4% smaller. In the measured cell, the relaxed fractional coordinates put every atom within 0.07 Å of its measured place."], "notes_on_the_results": {"notes": ["Relaxed CuSbS₂: space group Pnma, 16 atoms in the primitive cell, 20.00 Å³ per atom, 5.18 g/cm³", "Neighbours: Cu has 4 S (2 at 2.26 and 2 at 2.28 Å) [CuS₄ tetrahedron]. Sb has 5 S (1 at 2.48, 2 at 2.59 and 2 at 3.04 Å) [1 more S at 3.63 Å]. S1 has 2 Cu at 2.26 Å (112° apart) and 2 Sb at 2.59 Å. S2 has 2 Cu at 2.28 Å and 3 Sb (1 at 2.48 and 2 at 3.04 Å). The shortest Cu–Sb distance is 3.27 Å, Sb–Sb 3.67 Å and Cu–Cu 3.73 Å.", "The strongest bonds, judged by their lengths, form layers, but the longer bonds between those, of which the shortest is Sb–S at 3.04 Å, add up to enough for the network to count as three-dimensional. They wouldn't if all were about 0.1 Å longer, so calling it three-dimensional says little about how firmly the layers hold.", "Formation energy: −0.290 eV per atom, from fcc Cu (space group Fm-3m), rhombohedral Sb (space group R-3m) and orthorhombic S₈ (space group Fddd).", "Magnetism: no moments survive from a start with parallel spins.", "Band gap (PBEsol): 0.62 eV, indirect, from Γ to a point near k = (0.5, 0.47, 0.5). The least direct gap is 0.92 eV, at a point near k = (0.11, 0, 0). Here k is in the reciprocal axes of the conventional cell."]}, "run_times": {"this_calculation": ["PBEsol single point, 2 runs (16 atoms): 11 s (128 k-points) and 30 s (24 k-points, spin-polarised) on 4 vCPUs.", "PBEsol relaxation (16 atoms, 56 k-points, 11 steps): 3.3 min on 4 vCPUs (Intel Xeon).", "PBEsol relaxation (16 atoms, 120 k-points, 2 steps): 9 s on 16 vCPUs (AMD EPYC).", "PBEsol single point with band energies (16 atoms, 80 k-points, bands at 99 k-points): 10 s on 16 vCPUs (AMD EPYC).", "PBEsol single point with band energies, 2 runs (16 atoms, 80 k-points): 12 s (bands at 22 k-points) and 12 s (bands at 24 k-points) on 4 vCPUs (AMD EPYC).", "Together these used 23 vCPU-minutes."]}}